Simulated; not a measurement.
{"formula": "Cs2LiF3", "space_group": "C2/m", "property": "spin–orbit splittings at the band edges", "method": {"name": "r²SCAN with spin–orbit coupling", "program": "dft", "known_error": "In our tests on 11 semiconductors with no atom heavier than tellurium, r²SCAN's split-off energies were typically 5% under the measured ones (in Carrier and Wei, arXiv:cond-mat/0403409), while its gaps are usually too narrow, and its spin splittings have had only one test against measurement (Sakano et al., arXiv:1205.3005)."}, "notes": ["The bands, and so the gap, were made self-consistent with spin–orbit coupling, with no atom moved.", "The crystal has an inversion, which with time reversal keeps every level twofold, so no band's spins are split.", "Coordinates of k are in the reciprocal axes of the conventional cell.", "The remaining notes are on the crystal's structure and ground state.", "The gap of a halide in r²SCAN is typically 25 to 35% too narrow, by our tests."], "values": {"r²SCAN_gap_without_the_coupling_eV": 6.88, "r²SCAN_gap_with_the_coupling_eV": 6.87, "valence_top_at": "zone-boundary point k = (1, 0, 0)", "conduction_bottom_at": "Γ", "valence_spin_splitting_meV": 0, "valence_spin_splitting_coefficient_α_eV_Å": 0, "conduction_spin_splitting_meV": 0, "conduction_spin_splitting_coefficient_α_eV_Å": 0}, "structure": {"cell": {"a": 11.923, "b": 6.101, "c": 8.421, "beta": 126.09}, "sites": [["Cs", "4i", 0.0778, 0, 0.345], ["Cs", "4i", 0.3136, 0, 0.189], ["Li", "4i", 0.3884, 0, 0.8288], ["F", "4g", 0, 0.2731, 0], ["F", "4i", 0.2126, 0, 0.7744], ["F", "4i", 0.3851, 0, 0.6033]], "relaxed_in": "r²SCAN", "starting_structure": "a calculated one from the Alexandria database"}, "ground_state": {"method": "r²SCAN", "program": "dft", "energy_above_hull_meV_per_atom": 10, "magnetic_order": "none"}, "notes_on_the_results": {"notes": ["Without the coupling, neither edge is a threefold level that lies clear of the other bands, so no split-off energy is given."]}, "run_times": {"this_property": ["r²SCAN+SOC single point with band energies (12 atoms, 45 k-points, with a search for the band edges over many further k-points): 13 s on 16 vCPUs (Intel Xeon)."]}}